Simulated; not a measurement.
{"formula": "Tc2O7", "space_group": "Pbca", "property": "spin–orbit splittings at the band edges", "method": {"name": "r²SCAN with spin–orbit coupling", "program": "dft", "known_error": "In our tests on 11 semiconductors with no atom heavier than tellurium, r²SCAN's split-off energies were typically 5% under the measured ones (in Carrier and Wei, arXiv:cond-mat/0403409), while its gaps are usually too narrow, and its spin splittings have had only one test against measurement (Sakano et al., arXiv:1205.3005)."}, "notes": ["The bands, and so the gap, were made self-consistent with spin–orbit coupling, with no atom moved.", "The crystal has an inversion, which with time reversal keeps every level twofold, so no band's spins are split.", "The remaining notes are on the crystal's structure and ground state.", "In a crystal of molecules, the gap in r²SCAN+rVV10 was typically 35 to 45% narrower than by G₀W₀ in our tests."], "values": {"r²SCAN_gap_without_the_coupling_eV": 3.0, "r²SCAN_gap_with_the_coupling_eV": 2.99, "valence_top_at": "Γ", "conduction_bottom_at": "Γ", "valence_spin_splitting_meV": 0, "valence_spin_splitting_coefficient_α_eV_Å": 0, "conduction_spin_splitting_meV": 0, "conduction_spin_splitting_coefficient_α_eV_Å": 0}, "structure": {"cell": {"a": 5.401, "b": 13.681, "c": 7.081}, "sites": [["Tc", "8c", 0.2028, 0.1083, 0.018], ["O", "4a", 0, 0, 0], ["O", "8c", 0.0644, 0.2112, 0.9452], ["O", "8c", 0.0502, 0.5864, 0.8786], ["O", "8c", 0.1946, 0.6225, 0.2409]], "relaxed_in": "r²SCAN+rVV10", "starting_structure": "a measured one from the Crystallography Open Database"}, "ground_state": {"method": "r²SCAN+rVV10", "program": "dft", "energy_above_hull_meV_per_atom": 0, "magnetic_order": "none"}, "notes_on_the_results": {"notes": ["Without the coupling, neither edge is a threefold level that lies clear of the other bands, so no split-off energy is given.", "The remaining notes are on the crystal's structure and ground state.", "Its volume ends 9% smaller than in the measured structure from which it began. The calculation leaves out thermal and zero-point expansion."]}, "run_times": {"this_property": ["r²SCAN single point, 2 runs (36 atoms): 17 s (24 k-points) and 26 s (80 k-points) on 4 vCPUs.", "r²SCAN single point with band energies, 2 runs (36 atoms, 24 k-points): 21 s (bands at 4 k-points) and 96 s (bands at 42 k-points) on 4 vCPUs (Intel Xeon).", "r²SCAN+SOC single point with band energies (36 atoms, 24 k-points, with a search for the band edges over many further k-points): 19 s on 16 vCPUs (Intel Xeon).", "Together these used 16 vCPU-minutes."]}}